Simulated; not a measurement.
{"formula": "Sr6Ge5N2", "space_group": "Pmmn", "property": "phonon spectrum", "method": {"name": "harmonic phonons by finite displacements in r²SCAN", "program": "The DFT code for the forces and phonopy 4.13 for the interpolation, with our own scripts for the force constants and sums", "known_error": "In our tests on crystals that r²SCAN makes metals without moments, the entropy at 298 K was typically 2% from the measured one and at worst 13% too low (13 crystals), the highest optical frequency at Γ, without any longitudinal shift, typically 4% and at worst 14% (14), and the zone's boundary wasn't tested."}, "notes": ["The force constants are from frozen waves at 12 distinct wavevectors, on a superlattice that is at least 16 Å across.", "The k-mesh stands for a supercell 36 Å across, and not the 48 or more that we aim at in a metal, to keep within our limits on one calculation's memory and time. The softest waves were calculated again with more k-points.", "The electrons are smeared by 0.15 eV, which weakens any anomaly that comes from the Fermi surface.", "The sums over the modes are given whether or not the crystal survives to each temperature, and leave out anharmonicity, thermal expansion and the electrons' part.", "The k-points can move a metal's low modes far: in our tests a denser mesh raised one by half in one metal, and made a large imaginary one real in another.", "An instability that the Fermi surface causes between the calculated wavevectors could be missed, as could a weak one to a uniform strain.", "The Debye temperature is that of a Debye spectrum with the same mean frequency, and can lie far from the usual one, which rests on the sound waves.", "The dispersion's lines are in the reciprocal axes of the conventional cell, and run from Γ up to the wave that doubles the primitive cell. A point with * is interpolated, which is least sure for the lowest branches, and can make a real mode imaginary.", "Wavevectors q are in the reciprocal axes of the conventional cell."], "values": {"has_imaginary_modes": false, "highest_frequency_cm-1": 649, "optical_frequencies_at_gamma_cm-1": [42, 43, 44, 50, 52, 67, 70, 72, 72, 78, 78, 85, 86, 86, 90, 91, 93, 94, 96, 99, 100, 100, 103, 103, 104, 104, 105, 113, 113, 116, 124, 125, 125, 126, 128, 129, 130, 135, 139, 139, 140, 143, 144, 145, 147, 151, 152, 154, 156, 159, 161, 195, 202, 211, 212, 214, 215, 216, 219, 220, 222, 222, 223, 224, 225, 234, 234, 250, 250, 395, 395, 611, 621, 645, 649], "frequencies_at_zone_boundary_cm-1": {"q = (0, 1/2, 0)": [22, 22, 27, 27, 42, 42, 49, 49, 68, 68, 70, 70, 77, 77, 81, 81, 90, 90, 94, 94, 96, 96, 98, 98, 102, 102, 104, 104, 109, 109, 114, 114, 114, 114, 126, 126, 129, 129, 129, 129, 138, 138, 140, 140, 144, 144, 146, 146, 152, 152, 154, 154, 160, 160, 199, 199, 212, 212, 214, 214, 218, 218, 222, 222, 222, 222, 224, 224, 234, 234, 249, 249, 395, 395, 617, 617, 645, 645], "q = (0, 0, 1/2)": [32, 40, 45, 50, 54, 59, 59, 61, 61, 64, 65, 71, 71, 74, 76, 79, 86, 90, 90, 90, 96, 96, 96, 100, 100, 101, 101, 101, 106, 110, 111, 114, 114, 115, 121, 124, 125, 128, 128, 131, 135, 135, 137, 139, 140, 141, 145, 150, 151, 152, 155, 158, 159, 167, 197, 200, 205, 212, 214, 216, 221, 222, 222, 223, 223, 223, 224, 226, 234, 234, 249, 249, 397, 398, 611, 615, 642, 647], "q = (0, 1/2, 1/2)": [45, 45, 48, 48, 53, 53, 54, 54, 59, 59, 74, 74, 75, 75, 79, 79, 85, 85, 89, 89, 95, 95, 96, 96, 99, 99, 104, 104, 111, 111, 111, 111, 114, 114, 124, 124, 127, 127, 130, 130, 133, 133, 139, 139, 141, 141, 147, 147, 151, 151, 156, 156, 163, 163, 198, 198, 208, 208, 215, 215, 222, 222, 222, 222, 224, 224, 224, 224, 234, 234, 249, 249, 397, 397, 613, 613, 644, 644], "q = (1/2, 0, 1/2)": [75, 75, 83, 83, 84, 84, 89, 89, 92, 92, 94, 94, 95, 95, 96, 96, 102, 102, 104, 104, 105, 105, 109, 109, 112, 112, 114, 114, 114, 114, 115, 115, 116, 116, 118, 118, 124, 124, 127, 127, 130, 130, 134, 134, 142, 142, 145, 145, 152, 152, 153, 153, 165, 165, 191, 191, 196, 196, 198, 198, 201, 201, 205, 205, 207, 207, 211, 211, 276, 276, 301, 301, 361, 361, 602, 602, 607, 607], "q = (1/2, 1/2, 1/2)": [75, 75, 83, 83, 84, 84, 88, 88, 92, 92, 94, 94, 94, 94, 99, 99, 100, 100, 103, 103, 106, 106, 108, 108, 111, 111, 115, 115, 115, 115, 116, 116, 116, 116, 119, 119, 123, 123, 126, 126, 129, 129, 134, 134, 142, 142, 148, 148, 148, 148, 154, 154, 164, 164, 192, 192, 195, 195, 199, 199, 201, 201, 205, 205, 207, 207, 211, 211, 276, 276, 301, 301, 361, 361, 602, 602, 607, 607], "q = (1/2, 0, 0)": [75, 75, 82, 82, 87, 87, 89, 89, 92, 92, 93, 93, 96, 96, 97, 97, 101, 101, 104, 104, 105, 105, 109, 109, 112, 112, 112, 112, 115, 115, 116, 116, 118, 118, 120, 120, 124, 124, 124, 124, 132, 132, 133, 133, 137, 137, 147, 147, 152, 152, 154, 154, 164, 164, 191, 191, 196, 196, 198, 198, 202, 202, 205, 205, 206, 206, 210, 210, 275, 275, 302, 302, 360, 360, 603, 603, 607, 607], "q = (1/2, 1/2, 0)": [75, 75, 82, 82, 87, 87, 89, 89, 91, 91, 93, 93, 97, 97, 98, 98, 101, 101, 101, 101, 107, 107, 108, 108, 111, 111, 113, 113, 115, 115, 117, 117, 117, 117, 120, 120, 123, 123, 126, 126, 130, 130, 134, 134, 142, 142, 144, 144, 150, 150, 156, 156, 164, 164, 191, 191, 195, 195, 200, 200, 201, 201, 206, 206, 206, 206, 210, 210, 275, 275, 302, 302, 360, 360, 603, 603, 607, 607]}, "dispersion_cm-1": {"(ζ, 0, 0)": {"ζ = 0": [0, 0, 0, 42, 43, 44, 50, 52, 67, 70, 72, 72, 78, 78, 85, 86, 86, 90, 91, 93, 95, 96, 99, 100, 100, 103, 103, 104, 104, 105, 113, 113, 116, 124, 125, 125, 126, 128, 129, 130, 135, 139, 139, 140, 143, 144, 145, 147, 151, 152, 154, 156, 159, 161, 195, 202, 211, 212, 214, 215, 216, 219, 220, 222, 222, 223, 224, 225, 234, 234, 250, 250, 395, 395, 611, 621, 645, 649], "ζ = 1/4": [53, 59, 62, 63, 67, 68, 68, 74, 80, 81, 86, 89, 90, 90, 90, 91, 92, 96, 99, 100, 102, 105, 106, 107, 108, 108, 109, 111, 114, 116, 117, 118, 121, 123, 124, 126, 128, 128, 130, 130, 132, 135, 137, 139, 142, 143, 144, 145, 147, 148, 149, 151, 170, 172, 191, 194, 194, 194, 198, 202, 209, 210, 210, 211, 217, 217, 217, 218, 258, 259, 278, 279, 379, 379, 609, 611, 636, 636], "ζ = 1/2": [75, 75, 82, 82, 87, 87, 89, 89, 92, 92, 93, 93, 96, 96, 97, 97, 101, 101, 104, 104, 105, 105, 109, 109, 112, 112, 112, 112, 115, 115, 116, 116, 118, 118, 120, 120, 124, 124, 124, 124, 132, 132, 133, 133, 137, 137, 147, 147, 152, 152, 154, 154, 164, 164, 191, 191, 196, 196, 198, 198, 202, 202, 205, 205, 206, 206, 210, 210, 275, 275, 302, 302, 360, 360, 603, 603, 607, 607]}, "(0, ζ, 0)": {"ζ = 0": [0, 0, 0, 42, 43, 44, 50, 52, 67, 70, 72, 72, 78, 78, 85, 86, 86, 90, 91, 93, 95, 96, 99, 100, 100, 103, 103, 104, 104, 105, 113, 113, 116, 124, 125, 125, 126, 128, 129, 130, 135, 139, 139, 140, 143, 144, 145, 147, 151, 152, 154, 156, 159, 161, 195, 202, 211, 212, 214, 215, 216, 219, 220, 222, 222, 223, 224, 225, 234, 234, 250, 250, 395, 395, 611, 621, 645, 649], "ζ = 1/4*": [11, 13, 22, 33, 39, 45, 49, 60, 61, 67, 71, 73, 77, 79, 81, 82, 89, 91, 94, 94, 95, 96, 97, 101, 101, 103, 104, 104, 104, 107, 112, 113, 115, 121, 125, 127, 127, 128, 129, 130, 137, 139, 139, 141, 142, 144, 145, 146, 151, 152, 154, 156, 159, 161, 196, 201, 211, 212, 213, 215, 217, 219, 221, 222, 222, 222, 224, 224, 234, 234, 249, 250, 395, 395, 613, 620, 644, 648], "ζ = 1/2": [22, 22, 27, 27, 42, 42, 49, 49, 68, 68, 70, 70, 77, 77, 81, 81, 90, 90, 94, 94, 96, 96, 98, 98, 102, 102, 104, 104, 109, 109, 114, 114, 114, 114, 126, 126, 129, 129, 129, 129, 138, 138, 140, 140, 144, 144, 146, 146, 152, 152, 154, 154, 160, 160, 199, 199, 212, 212, 214, 214, 218, 218, 222, 222, 222, 222, 224, 224, 234, 234, 249, 249, 395, 395, 617, 617, 645, 645]}, "(0, 0, ζ)": {"ζ = 0": [0, 0, 0, 42, 43, 44, 50, 52, 67, 70, 72, 72, 78, 78, 85, 86, 86, 90, 91, 93, 95, 96, 99, 100, 100, 103, 103, 104, 104, 105, 113, 113, 116, 124, 125, 125, 126, 128, 129, 130, 135, 139, 139, 140, 143, 144, 145, 147, 151, 152, 154, 156, 159, 161, 195, 202, 211, 212, 214, 215, 216, 219, 220, 222, 222, 223, 224, 225, 234, 234, 250, 250, 395, 395, 611, 621, 645, 649], "ζ = 1/4*": [21, 23, 39, 43, 48, 51, 53, 57, 63, 65, 69, 70, 73, 81, 83, 85, 85, 90, 90, 94, 95, 95, 96, 100, 101, 102, 102, 103, 105, 106, 113, 113, 115, 119, 124, 126, 127, 127, 128, 131, 136, 137, 139, 139, 141, 141, 144, 150, 151, 152, 154, 157, 159, 164, 196, 200, 208, 212, 214, 215, 219, 221, 221, 222, 223, 223, 224, 224, 234, 234, 249, 249, 396, 397, 611, 618, 643, 648], "ζ = 1/2": [32, 40, 45, 50, 54, 59, 59, 61, 61, 64, 65, 71, 71, 74, 76, 79, 86, 90, 90, 90, 96, 96, 96, 100, 100, 101, 101, 101, 106, 110, 111, 114, 114, 115, 121, 124, 125, 128, 128, 131, 135, 135, 137, 139, 140, 141, 145, 150, 151, 152, 155, 158, 159, 167, 197, 200, 205, 212, 214, 216, 221, 222, 222, 223, 223, 223, 224, 226, 234, 234, 249, 249, 397, 398, 611, 615, 642, 647]}}, "density_of_states": {"bin_width_cm-1": 40, "percent_of_modes": [1, 11, 30, 25, 8, 13, 3, 1, 0, 3, 0, 0, 0, 0, 0, 4, 1]}, "mean_frequency_cm-1": 168, "mean_frequency_by_element_cm-1": {"Sr": 118, "Ge": 148, "N": 372}, "debye_temperature_of_the_mean_frequency_K": 323, "widest_gap_cm-1": 204, "branch_groups": [{"branches": 54, "range_cm-1": [0, 172], "kinetic_energy_percent": {"Sr": 63, "Ge": 36}}, {"branches": 14, "range_cm-1": [187, 226], "kinetic_energy_percent": {"Ge": 70, "N": 16, "Sr": 14}}, {"branches": 4, "range_cm-1": [234, 302], "kinetic_energy_percent": {"N": 95}}, {"branches": 2, "range_cm-1": [360, 398], "kinetic_energy_percent": {"N": 86, "Ge": 13}}, {"branches": 4, "range_cm-1": [602, 649], "kinetic_energy_percent": {"N": 91}}], "zero_point_energy_meV_per_atom": 31.3, "vibrational_free_energy_meV_per_atom": {"50 K": 31, "100 K": 26, "200 K": 5, "298 K": -27, "600 K": -167, "1000 K": -412}, "vibrational_entropy_J_per_K_mol_atoms": {"50 K": 4.1, "100 K": 13.0, "200 K": 26.5, "298 K": 35.5, "600 K": 52.3, "1000 K": 64.8}, "isochoric_heat_capacity_J_per_K_mol_atoms": {"50 K": 8.7, "100 K": 16.7, "200 K": 21.7, "298 K": 23.2, "600 K": 24.4, "1000 K": 24.8}, "isochoric_specific_heat_at_298_K_J_per_g_K": 0.329, "mean_on_site_force_constant_N_per_m": {"Sr": 79, "Ge": 119, "N": 140}, "rms_displacement_along_one_axis_at_298_K_Å": {"Sr": 0.094, "Ge": 0.097, "N": 0.102}, "rms_displacement_along_one_axis_at_0_K_Å": {"Sr": 0.043, "Ge": 0.044, "N": 0.065}, "rms_displacement_by_axis_at_298_K_Å": {"Sr": {"a": 0.093, "b": 0.096, "c": 0.095}, "Ge": {"a": 0.088, "b": 0.098, "c": 0.104}, "N": {"a": 0.108, "b": 0.091, "c": 0.107}}}, "structure": {"origin_choice": 2, "cell": {"a": 4.024, "b": 17.988, "c": 9.112}, "sites": [["Sr", "2a", 0.25, 0.25, 0.241], ["Sr", "2b", 0.25, 0.75, 0.1626], ["Sr", "4e", 0.25, 0.0661, 0.8859], ["Sr", "4e", 0.25, 0.6104, 0.4635], ["Ge", "2a", 0.25, 0.25, 0.5804], ["Ge", "4e", 0.25, 0.0554, 0.2627], ["Ge", "4e", 0.25, 0.6194, 0.8542], ["N", "4e", 0.25, 0.1669, 0.7071]], "relaxed_in": "r²SCAN", "starting_structure": "a calculated one from the Materials Project"}, "ground_state": {"method": "r²SCAN", "program": "dft", "energy_above_hull_meV_per_atom": 0, "magnetic_order": "none"}, "notes_on_the_results": {"notes": ["The zone's boundary is listed only where a wave doubles the cell. The softest mode there has 57% of its kinetic energy on Sr and 40% on Ge, and moves the atoms mostly along c."]}, "run_times": {"this_property": ["r²SCAN single point, 164 runs: from 18 s (26 atoms, 64 k-points) to 11 min (104 atoms, 16 k-points) on 16 vCPUs, summing to 7.2 h.", "phonopy, phonon spectrum and thermal properties from given force constants (26 atoms): 2 s on 4 vCPUs (AMD EPYC).", "phonopy, phonon density of states from given force constants (26 atoms): 2 s on 4 vCPUs (AMD EPYC).", "phonopy, phonon dispersion from given force constants (26 atoms): 2 s on 4 vCPUs (AMD EPYC).", "Together these used 115 vCPU-hours."]}}